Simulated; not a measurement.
{"formula": "PdSi3P2", "space_group": "P1", "property": "Seebeck coefficient against doping and temperature", "of": {"carriers": "electrons"}, "method": {"name": "Boltzmann equation at a constant relaxation time, on HSE06's bands with spin–orbit coupling, as our own script fitted them to its levels and r²SCAN's", "program": "The DFT code and BoltzTraP2 26.3.1", "known_error": "In our tests on five undoped semimetals at 300 K, it had the wrong sign in two, and missed the measured coefficients by 8 to 79 μV/K, while it gave another, Fe₂VAl, a false gap of about 1 eV. In later tests with the DFT code on ScAs and WSi₂, whose bands overlap by over 1 eV, it had the right signs, and missed their small coefficients by up to 7 μV/K. In our tests on 16 doped crystals with gaps under 1 eV in r²SCAN, it missed 66 measured coefficients by 20 μV/K in the median, and nine in ten by under 70. Our checks add no k-points between the lines that a note describes, so a value can occasionally be off by several times what they show, above all where many bands cross near an edge, as in a supercell."}, "notes": ["The undoped values hang on the gap, and the coefficient above all on the assumption that electrons and holes have the same relaxation time. At 300 K they hold only for a perfect crystal, since a real one's defects can outnumber so few carriers.", "Each mass is that of one parabolic band with as many electrons and the same conductivity or Seebeck coefficient. Those are of the electrons alone, and count the undoped crystal's own among them.", "The values without an axis are for grains of all orientations side by side. In so low a symmetry the axes are the conductivity's principal ones, which are found anew at each doping and temperature.", "While one sign of carrier conducts, the coefficient depends on how the relaxation time changes with energy, and not on its length. The second set of values has scattering in proportion to the density of states, which in doped crystals missed measurements by more, nearly always falling short, and sometimes had the wrong sign.", "Doping only moves the Fermi level in the static crystal's bands, which is crude at 10²¹ per cm³. Phonon drag and polarons are left out, and whether the crystal can be so doped or so heated isn't calculated."], "caution": "Some of these results are doubtful; see the notes after them.", "values": {"net_doping_per_cm3": [1e+18, 1e+19, 1e+20, 1e+21], "seebeck_coefficient_microvolt_per_K": {"300 K": [-337, -154, -49, null], "600 K": [-234, -239, -106, null], "900 K": [-82, -212, -164, null]}, "seebeck_coefficient_with_scattering_by_density_of_states_microvolt_per_K": {"300 K": [-290, -112, -18, null], "600 K": [-308, -181, -38, null], "900 K": [-216, -199, -65, null]}, "seebeck_coefficient_by_axis_microvolt_per_K": {"best conducting": {"300 K": [-338, -156, -52, null], "600 K": [-326, -244, -106, null], "900 K": [-199, -258, -156, null]}, "second": {"300 K": [-332, -149, -40, null], "600 K": [-124, -223, -82, null], "900 K": [62, -118, -126, null]}, "third": {"300 K": [-344, -161, -56, null], "600 K": [-47, -266, -202, null], "900 K": [-16, -232, -298, null]}}, "conductivity_over_relaxation_time_1e18_per_ohm_m_s": {"300 K": [0.14, 1.4, 11, null], "600 K": [0.22, 1.3, 11, null], "900 K": [1.0, 1.6, 10, null]}, "conductivity_over_relaxation_time_by_axis_1e18_per_ohm_m_s": {"best conducting": {"300 K": [0.26, 2.5, 22, null], "600 K": [0.38, 2.4, 21, null], "900 K": [1.6, 2.8, 19, null]}, "second": {"300 K": [0.14, 1.3, 9.2, null], "600 K": [0.24, 1.2, 8.6, null], "900 K": [1.2, 1.5, 7.5, null]}, "third": {"300 K": [0.02, 0.2, 1.8, null], "600 K": [0.048, 0.21, 2.3, null], "900 K": [0.33, 0.42, 3.4, null]}}, "undoped_seebeck_coefficient_microvolt_per_K": {"300 K": -123, "600 K": -57, "900 K": -56}, "undoped_seebeck_coefficient_with_scattering_by_density_of_states_microvolt_per_K": {"300 K": -478, "600 K": -294, "900 K": -214}, "undoped_seebeck_coefficient_by_axis_microvolt_per_K": {"best conducting": {"300 K": -230, "600 K": -184, "900 K": -175}, "second": {"300 K": -76, "600 K": 49, "900 K": 82}, "third": {"300 K": 241, "600 K": 155, "900 K": 14}}, "undoped_conductivity_over_relaxation_time_1e18_per_ohm_m_s": {"300 K": 0.0017, "600 K": 0.17, "900 K": 1.0}, "undoped_conductivity_over_relaxation_time_by_axis_1e18_per_ohm_m_s": {"best conducting": {"300 K": 0.0025, "600 K": 0.25, "900 K": 1.5}, "second": {"300 K": 0.0021, "600 K": 0.21, "900 K": 1.2}, "third": {"300 K": 0.00047, "600 K": 0.047, "900 K": 0.33}}, "undoped_carriers_of_each_sign_per_cm3": {"300 K": 7500000000000000.0, "600 K": 8.3e+17, "900 K": 5.8e+18}, "fermi_level_above_the_conduction_band_bottom_eV": {"300 K": [-0.04, 0.04, 0.23, null], "600 K": [-0.11, 0.0, 0.21, null], "900 K": [-0.11, -0.05, 0.17, null]}, "conductivity_mass_in_electron_masses": {"300 K": [0.2, 0.21, 0.26, null], "600 K": [0.22, 0.23, 0.27, null], "900 K": [0.25, 0.25, 0.28, null]}, "seebeck_mass_in_electron_masses": {"300 K": [0.29, 0.29, 0.36, null], "600 K": [0.31, 0.32, 0.42, null], "900 K": [0.38, 0.39, 0.51, null]}, "highest_power_factor_over_relaxation_time_1e10_W_per_m_K2_s": {"300 K": 10, "600 K": 31, "900 K": 52}, "doping_at_that_power_factor_per_cm3": {"300 K": 6e+20, "600 K": 6e+20, "900 K": 7e+20}, "seebeck_coefficient_at_that_power_factor_microvolt_per_K": {"300 K": -45, "600 K": -77, "900 K": -102}, "with_a_coefficient_of_at_least_100_microvolt_per_K": {"highest_power_factor_over_relaxation_time_1e10_W_per_m_K2_s": {"300 K": 3.2, "600 K": 13}, "doping_at_that_power_factor_per_cm3": {"300 K": 1e+19, "600 K": 1e+20}, "seebeck_coefficient_at_that_power_factor_microvolt_per_K": {"300 K": -139, "600 K": -100}}, "gap_of_these_bands_eV": 0.35}, "structure": {"cell": {"a": 4.85, "b": 5.545, "c": 8.098, "alpha": 91.87, "beta": 93.23, "gamma": 108.1}, "sites": [["Pd", "1a", 0, 0, 0], ["Pd", "1a", 0.1436, 0.2787, 0.4409], ["Si", "1a", 0.2051, 0.736, 0.8371], ["Si", "1a", 0.32, 0.0296, 0.2464], ["Si", "1a", 0.4994, 0.3067, 0.6749], ["Si", "1a", 0.7111, 0.6155, 0.111], ["Si", "1a", 0.8085, 0.2443, 0.1962], ["Si", "1a", 0.8124, 0.8882, 0.5132], ["P", "1a", 0.3404, 0.4058, 0.921], ["P", "1a", 0.4399, 0.6766, 0.3257], ["P", "1a", 0.6425, 0.9798, 0.7578], ["P", "1a", 0.9401, 0.5543, 0.6038]], "relaxed_in": "r²SCAN", "starting_structure": "a calculated one from the Alexandria database"}, "ground_state": {"method": "r²SCAN", "program": "dft", "energy_above_hull_meV_per_atom": 7, "magnetic_order": "none"}, "notes_on_the_results": {"notes": ["The bands are r²SCAN's, corrected by a fit to HSE06's own levels at 55 k-points. Near the edges the fit misses a point that is left out of it by about 5 meV, on average.", "The bands have a gap of 0.35 eV.", "Within 0.3 eV of their bottom, the conduction bands have minima at Γ (one valley).", "The sums count the calculated bands' states within 1.2 eV of the band edges, with BoltzTraP2's limit on the Fermi function's argument (fd._FD_XMAX) set to 60. For the second set, our script finds the mean squared velocity at each energy in bins of 0.005 meV, on up to eight randomly shifted k-meshes.", "BoltzTraP2 interpolated the bands from 2,486 k-points that symmetry leaves distinct, and misses further points near the edges by about 1 meV. The crystal's lattice planes lie up to 8.1 Å apart, so each k-point near a band edge was put on a line of 16 across the zone, at right angles to those planes. As a check, the sums were repeated with lines of half as many, and with a Fourier series that is smoother from one line to the next, each time with other random shifts. That changes the given tables of Seebeck coefficients and conductivities by 4% or less, with a coefficient's size taken as at least 86 μV/K and at most 500.", "The undoped crystal's own electrons and holes change the coefficient by 10 μV/K or more up to 10¹⁸ per cm³ at 600 K and up to 10¹⁹ at 900 K, and the second set's often at heavier doping and lower temperature too. Those values hang on the gap, and on giving electrons and holes the same relaxation time.", "A null Seebeck coefficient at one doping is where the Fermi level would lie over 0.5 eV beyond the gap, which wasn't calculated.", "The highest power factor is sought among the dopings of 10¹⁷ to 10²¹ per cm³ that give the coefficient the carriers' own sign, and leave the Fermi level within 0.5 eV of the gap. At 300 and 600 K its coefficient is under 100 μV/K in size, so the carriers' own conduction of heat would leave a poor thermoelectric.", "The remaining notes are on the crystal's structure and ground state.", "In r²SCAN, a gap as narrow as this crystal's is often half the real one, or less."]}, "run_times": {"this_property": ["r²SCAN+SOC single point with band energies, 8 runs (12 atoms, 100 k-points): from 16 s (bands at 14 k-points) to 44 s (bands at 155 k-points) on 16 vCPUs (AMD EPYC), summing to 4.4 min.", "Gaussian-process model of a hybrid's correction to the bands, 3 runs: 2 s each on 4 vCPUs (AMD EPYC), summing to 6 s.", "HSE06+SOC single point with band energies, 2 runs (12 atoms, 24 k-points, light settings): 2.0 min (bands at 23 k-points) and 2.2 min (bands at 18 k-points) on 16 vCPUs (AMD EPYC).", "r²SCAN+SOC single point with band energies, 11 runs (12 atoms, 100 k-points): from 61 s to 1.9 min (both of those: bands at 169 k-points) on 16 vCPUs (Intel Xeon), summing to 14 min.", "BoltzTraP2, band interpolation and Boltzmann transport, 3 runs (12 atoms, 12 bands): from 48 s (1,974 irreducible k-points) to 83 s (2,486 irreducible k-points) on 4 vCPUs (AMD EPYC), summing to 3.3 min.", "BoltzTraP2, band interpolation and search for valleys (12 atoms, 12 bands, 634 irreducible k-points): 13 s on 4 vCPUs (AMD EPYC).", "Together these used 6.3 vCPU-hours."]}}